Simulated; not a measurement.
{"formula": "VN", "space_group": "Fm-3m", "property": "core-level shift in X-ray photoemission", "of": {"line": "V 2p", "reference": "vanadium, in space group 229"}, "method": {"name": "r²SCAN without spin–orbit coupling, with a core electron lifted to the Fermi level on one atom in a supercell of 64 atoms, and the valence electrons relaxed (ΔSCF). Our own script subtracts the reference crystal's result", "program": "VASP 6.6.1", "known_error": "Our only tests on magnets were ten lines of Fe, Co, Ni, NiO, Co₃Sn₂S₂, CuBi₂O₄ and VN (to which r²SCAN gives moments), of which divalent Cu's lay 1.5 eV below the measured one, and the others from 0.7 below to 0.4 above, while in ionic oxides without moments most lines were about 1 eV too high."}, "notes": ["A positive shift is a higher binding energy than the reference's. The initial-state part is from the level's depth in the ground state, and the screening part is positive where the hole is screened less well than in the reference. Satellites, vibrations and surfaces are left out.", "The level's depth is from the crystal's own cell, and the screening part from two runs of the supercell with the same settings, with the hole and without. There the hole's atom is a species of its own, and the others may have softer PAW files.", "The reference was calculated at its measured structure.", "The remaining notes are on the crystal's structure and ground state.", "A real form can lie above another if it is made at high pressure or temperature. DFT can also misrank two forms, as r²SCAN puts rutile above anatase, and hcp Co above bcc.", "r²SCAN can give a metal moments that are too large, or that the real one lacks, and can choose the wrong order."], "caution": "The crystal's structure or ground state is in some doubt; see the notes after the results.", "structure": {"cell": {"a": 4.148}, "sites": [["V", "4a", 0, 0, 0], ["N", "4b", 0.5, 0.5, 0.5]], "relaxed_in": "r²SCAN", "starting_structure": "a measured one from the Crystallography Open Database"}, "values": {"binding_energy_from_the_fermi_level_eV": 512.58, "binding_energy_shift_eV": 0.48, "initial_state_part_eV": 1.08, "screening_part_eV": -0.6, "counted_from": "the Fermi level", "reference_counted_from": "the Fermi level"}, "ground_state": {"method": "r²SCAN", "program": "our DFT code", "energy_above_hull_meV_per_atom": 132, "magnetic_order": "antiferromagnetic"}, "notes_on_the_results": {"notes": ["The spins were started in the crystal's antiferromagnetic order. The reference, vanadium, is calculated with no moments allowed, so any shift includes what the moments themselves do. The calculated moment on V, if it is real, would split the line into a multiplet. That is left out, since the level is averaged over both spins, so a spectrum's tallest peak may lie elsewhere. The hole changes its atom's valence moment from 1.0 to 2.2 μB. A real line then has satellites, and this is the energy of its best screened part.", "The remaining notes are on the crystal's structure and ground state.", "The crystal lies 132 meV per atom above another structure of this formula, one from the Materials Project in space group P-6m2.", "In its magnetic order, a distortion strains the crystal by up to 2.0%, which is averaged out in the structure that is given."]}, "run_times": {"this_property": ["VASP, r²SCAN ground state with its core levels, 2 runs: 14 s (1 atom, 25×25×25 k-mesh) and 98 s (4 atoms, 5,632 k-points, spin-polarised) on 16 vCPUs (AMD EPYC).", "VASP, r²SCAN ΔSCF core-level binding energy from a ground state and a core-hole run, 2 runs: 2.9 min (27 atoms, 4×4×4 k-mesh) and 38 min (64 atoms, 45 k-points, spin-polarised) on 16 vCPUs.", "Together these used 11 vCPU-hours.", "Its runs, timed or not, include those on its reference."]}}